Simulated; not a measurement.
{"formula": "RbSc5Te8", "space_group": "C2/m", "property": "phonon spectrum", "method": {"name": "harmonic phonons by finite displacements in r²SCAN+rVV10", "program": "The DFT code for the forces and phonopy 4.13 for the interpolation, with our own scripts for the force constants and sums", "known_error": "In our tests of r²SCAN on insulators without moments, the highest optical frequency at Γ, without any longitudinal shift, was typically 1.3% from the measured one (91 crystals) and the entropy at 298 K 1.2% (62), with nine in ten within about 6 and 4%, but one soft polar mode was 30% too low."}, "notes": ["The force constants are from frozen waves at 6 distinct wavevectors, on a superlattice that is at least 8 Å across.", "The LO–TO splitting is from Born charges and ε∞ found by perturbation theory with r²SCAN.", "The optical frequencies at Γ are without the shift of the longitudinal modes.", "On a superlattice under 10 Å across the displacements may be off by 5% or more, since it has few of the long waves on which they rest.", "The sums over the modes are given whether or not the crystal survives to each temperature, and leave out anharmonicity and thermal expansion.", "An instability between the calculated wavevectors could be missed, as could a weak one to a uniform strain.", "The Debye temperature is that of a Debye spectrum with the same mean frequency, and can lie far from the usual one, which rests on the sound waves.", "The dispersion's lines are in the reciprocal axes of the conventional cell, and run from Γ up to the wave that doubles the primitive cell. A point with * is interpolated, which is least sure for the lowest branches, and can make a real mode imaginary. At ζ = 0 the longitudinal modes have their shift for that direction. On a superlattice under 10 Å across, a low mode with * can be off by half or more, as one was in our test of HfVGe.", "Wavevectors q are in the reciprocal axes of the conventional cell.", "The values leave out spin–orbit coupling.", "The remaining notes are on the crystal's structure and ground state.", "Without spin–orbit coupling, a narrow gap in r²SCAN+rVV10 of a compound of Sb, Te, Hg or Tl can be too wide as well as too narrow.", "With spin–orbit coupling a gap in r²SCAN+rVV10 is usually too narrow, so it needn't be nearer the real one than the gap without."], "structure": {"cell": {"a": 21.342, "b": 4.149, "c": 10.239, "beta": 104.3}, "sites": [["Rb", "2a", 0, 0, 0], ["Sc", "2d", 0, 0.5, 0.5], ["Sc", "4i", 0.1557, 0, 0.4766], ["Sc", "4i", 0.2052, 0, 0.845], ["Te", "4i", 0.0749, 0, 0.6659], ["Te", "4i", 0.2623, 0, 0.3415], ["Te", "4i", 0.3361, 0, 0.0015], ["Te", "4i", 0.4156, 0, 0.6865]], "relaxed_in": "r²SCAN+rVV10", "starting_structure": "a calculated one from the Materials Project"}, "values": {"has_imaginary_modes": false, "highest_frequency_cm-1": 274, "optical_frequencies_at_gamma_cm-1": [33, 42, 47, 52, 52, 54, 58, 68, 71, 72, 79, 85, 91, 92, 96, 97, 98, 99, 108, 113, 116, 125, 125, 138, 166, 166, 170, 172, 172, 184, 189, 190, 203, 210, 230, 239, 258, 259, 271], "highest_longitudinal_frequency_at_gamma_cm-1": 274, "frequencies_at_zone_boundary_cm-1": {"q = (1, 0, 1/2)": [19, 27, 34, 38, 40, 45, 49, 50, 52, 58, 61, 73, 74, 77, 84, 92, 94, 96, 98, 99, 100, 102, 108, 116, 123, 130, 137, 164, 168, 170, 172, 175, 190, 192, 198, 206, 232, 239, 240, 258, 261, 261], "q = (1/2, 1/2, 1/2)": [22, 44, 60, 64, 68, 69, 69, 74, 76, 79, 81, 82, 85, 88, 91, 93, 96, 97, 97, 100, 109, 110, 117, 119, 126, 128, 132, 169, 176, 177, 181, 183, 187, 188, 194, 201, 208, 231, 234, 244, 245, 257], "q = (1/2, 1/2, 0)": [22, 44, 61, 65, 67, 69, 71, 76, 76, 78, 78, 82, 84, 89, 91, 92, 94, 95, 99, 102, 111, 112, 115, 120, 124, 128, 133, 168, 175, 177, 185, 187, 189, 192, 194, 196, 210, 218, 229, 242, 251, 262], "q = (1, 0, 0)": [24, 31, 33, 34, 40, 44, 49, 51, 58, 62, 66, 66, 71, 73, 84, 88, 91, 95, 98, 98, 100, 107, 111, 111, 124, 129, 141, 164, 168, 170, 172, 184, 188, 188, 190, 216, 223, 241, 250, 255, 263, 264], "q = (0, 0, 1/2)": [24, 27, 31, 39, 39, 40, 47, 49, 58, 62, 65, 67, 74, 75, 87, 90, 90, 94, 95, 97, 100, 100, 111, 117, 128, 130, 142, 166, 166, 170, 172, 173, 190, 194, 197, 200, 221, 241, 248, 254, 258, 274]}, "dispersion_cm-1": {"(ζ, 0, 0)": {"ζ = 0": [0, 0, 0, 36, 42, 48, 52, 53, 54, 58, 68, 71, 72, 79, 85, 91, 92, 96, 97, 99, 99, 108, 113, 116, 125, 125, 138, 166, 166, 170, 172, 183, 189, 190, 190, 210, 221, 239, 245, 259, 264, 271], "ζ = 1/2*": [16, 17, 28, 36, 41, 45, 47, 51, 59, 61, 67, 71, 73, 73, 84, 91, 93, 96, 96, 97, 99, 109, 111, 114, 123, 129, 139, 164, 167, 170, 172, 184, 186, 190, 191, 212, 224, 239, 247, 259, 264, 267], "ζ = 1": [24, 31, 33, 34, 40, 44, 49, 51, 58, 62, 66, 66, 71, 73, 84, 88, 91, 95, 98, 98, 100, 107, 111, 111, 124, 129, 141, 164, 168, 170, 172, 184, 188, 188, 190, 216, 223, 241, 250, 255, 263, 264]}, "(0, ζ, 0)": {"ζ = 0": [0, 0, 0, 33, 42, 47, 52, 52, 54, 58, 68, 71, 72, 79, 85, 91, 92, 97, 97, 98, 99, 108, 113, 116, 125, 125, 138, 166, 166, 172, 172, 184, 185, 189, 203, 210, 230, 239, 242, 258, 259, 271], "ζ = 1/2*": [22, 44, 62, 65, 67, 67, 73, 76, 76, 78, 78, 81, 85, 89, 90, 93, 93, 96, 100, 101, 111, 112, 115, 120, 123, 129, 133, 169, 175, 177, 184, 187, 188, 193, 194, 195, 210, 218, 233, 237, 254, 261], "ζ = 1": [24, 31, 33, 34, 40, 44, 49, 51, 58, 62, 66, 66, 71, 73, 84, 88, 91, 95, 98, 98, 100, 107, 111, 111, 124, 129, 141, 164, 168, 170, 172, 184, 188, 188, 190, 216, 223, 241, 250, 255, 263, 264]}, "(0, 0, ζ)": {"ζ = 0": [0, 0, 0, 33, 42, 47, 52, 54, 55, 58, 68, 71, 72, 81, 85, 91, 92, 96, 97, 99, 99, 108, 113, 116, 125, 125, 138, 166, 166, 170, 172, 174, 189, 190, 195, 210, 229, 236, 239, 258, 259, 274], "ζ = 1/4*": [16, 17, 28, 33, 41, 45, 46, 49, 61, 62, 65, 69, 74, 78, 85, 90, 92, 95, 96, 97, 99, 103, 112, 117, 126, 129, 140, 166, 166, 170, 172, 174, 190, 190, 196, 206, 226, 236, 244, 256, 259, 274], "ζ = 1/2": [24, 27, 31, 39, 39, 40, 47, 49, 58, 62, 65, 67, 74, 75, 87, 90, 90, 94, 95, 97, 100, 100, 111, 117, 128, 130, 142, 166, 166, 170, 172, 173, 190, 194, 197, 200, 221, 241, 248, 254, 258, 274]}}, "density_of_states": {"bin_width_cm-1": 20, "percent_of_modes": [0, 5, 9, 15, 17, 11, 8, 0, 8, 11, 5, 5, 6, 1]}, "mean_frequency_cm-1": 127, "mean_frequency_by_element_cm-1": {"Rb": 44, "Sc": 188, "Te": 100}, "debye_temperature_of_the_mean_frequency_K": 244, "widest_gap_cm-1": 20, "branch_groups": [{"branches": 27, "range_cm-1": [0, 142], "kinetic_energy_percent": {"Te": 80, "Rb": 11}}, {"branches": 15, "range_cm-1": [162, 274], "kinetic_energy_percent": {"Sc": 84, "Te": 15}}], "zero_point_energy_meV_per_atom": 23.7, "vibrational_free_energy_meV_per_atom": {"50 K": 22, "100 K": 16, "200 K": -10, "298 K": -48, "600 K": -207, "1000 K": -478}, "vibrational_entropy_J_per_K_mol_atoms": {"50 K": 7.0, "100 K": 17.4, "200 K": 32.0, "298 K": 41.4, "600 K": 58.5, "1000 K": 71.1}, "isochoric_heat_capacity_J_per_K_mol_atoms": {"50 K": 11.1, "100 K": 18.6, "200 K": 22.9, "298 K": 24.0, "600 K": 24.7, "1000 K": 24.9}, "isochoric_specific_heat_at_298_K_J_per_g_K": 0.252, "mean_on_site_force_constant_N_per_m": {"Rb": 11, "Sc": 102, "Te": 88}, "rms_displacement_along_one_axis_at_298_K_Å": {"Rb": 0.253, "Sc": 0.105, "Te": 0.102}, "rms_displacement_along_one_axis_at_0_K_Å": {"Rb": 0.072, "Sc": 0.05, "Te": 0.04}, "rms_displacement_by_axis_at_298_K_Å": {"Rb": {"a": 0.334, "b": 0.175, "c": 0.258}, "Sc": {"a": 0.108, "b": 0.102, "c": 0.107}, "Te": {"a": 0.103, "b": 0.099, "c": 0.104}}}, "ground_state": {"method": "r²SCAN+rVV10", "program": "dft", "energy_above_hull_meV_per_atom": 0, "magnetic_order": "none"}, "notes_on_the_results": {"notes": ["The zone's boundary is listed only where a wave doubles the cell. The softest mode there has 82% of its kinetic energy on Te and 18% on Sc."]}, "run_times": {"this_property": ["r²SCAN+rVV10 single point, 122 runs: from 16 s (14 atoms, 144 k-points) to 3.2 min (28 atoms, 72 k-points) on 16 vCPUs, summing to 2.5 h.", "r²SCAN DFPT permittivity and Born charges with their ground state (14 atoms, 108 k-points, 192-point k-mesh for the density and further k-points of its own for the field's response): 4.5 min on 16 vCPUs (Intel Xeon).", "phonopy, phonon spectrum and thermal properties from given force constants (14 atoms): 4 s on 4 vCPUs (AMD EPYC).", "phonopy, phonon density of states from given force constants (14 atoms): 2 s on 4 vCPUs (AMD EPYC).", "phonopy, phonon dispersion from given force constants (14 atoms): 2 s on 4 vCPUs (AMD EPYC).", "Together these used 41 vCPU-hours."]}}